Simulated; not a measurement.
{"formula": "CoMnP4O12", "space_group": "C2/c", "property": "band gap and magnetic moments under pressure", "method": {"name": "r²SCAN+U (U = 2.3 eV on Co and 1.7 eV on Mn), from cells of slightly less and more volume with the shape and atoms relaxed, at 0 K", "program": "dft", "known_error": "In our tests of r²SCAN on nine mostly stiff crystals without moments, the gap's dE/d ln V was on average 1.0 eV from the measured one and its dE/dP 7 meV per GPa, though a soft crystal's error per GPa can be many times that, and those tests say nothing of a magnet's slopes."}, "notes": ["The remaining notes are on the crystal's structure and ground state.", "In our tests on oxides, the gap in r²SCAN with a U missed measured ones by 0.5 eV on average, and was about as often too wide as too narrow.", "r²SCAN+U can choose the wrong magnetic order, or give one to a crystal that really has none."], "structure": {"cell": {"a": 11.941, "b": 8.427, "c": 10.002, "beta": 118.78}, "sites": [["Co", "4c", 0.25, 0.25, 0], ["Mn", "4e", 0, 0.5498, 0.25], ["P", "8f", 0.0078, 0.2317, 0.4757], ["P", "8f", 0.1948, 0.0057, 0.6971], ["O", "8f", 0.0357, 0.3736, 0.4116], ["O", "8f", 0.0505, 0.2507, 0.9207], ["O", "8f", 0.0794, 0.1131, 0.1605], ["O", "8f", 0.1372, 0.1327, 0.5619], ["O", "8f", 0.2047, 0.4177, 0.8235], ["O", "8f", 0.2331, 0.0795, 0.8463]], "relaxed_in": "r²SCAN+U (U = 2.3 eV on Co and 1.7 eV on Mn)", "starting_structure": "a guess, made by putting other elements into another crystal's structure, and relaxing or resizing it with learned potentials"}, "values": {"gap_slope_with_pressure_meV_per_GPa": -24.7, "gap_slope_with_log_volume_eV": 1.48, "least_direct_gap_slope_with_log_volume_eV": 1.48, "log_moment_slope_with_log_volume": 0.01, "hydrostatic_bulk_modulus_GPa": 59.9}, "ground_state": {"method": "r²SCAN+U", "program": "dft", "energy_above_hull_meV_per_atom": 0, "band_gap_eV": 3.47, "magnetic_order": "antiferromagnetic"}, "notes_on_the_results": {"notes": ["With 2% less and more volume (steps of 0.02 in ln V), and the shape and atoms relaxed, in the same magnetic order, the pressure changes by +1.24 and −1.16 GPa, which is a bulk modulus of 59.9 GPa. Each 1% of volume changes a by 0.51%, b by 0.14% and c by 0.40%, and the angles too.", "The r²SCAN+U gap changes by −29 meV when squeezed and by +30 meV when stretched, so dE/d ln V is 1.48 eV and dE/dP is −24.7 meV per GPa.", "The gap stays direct, so the least direct gap has nearly the same slope.", "The integral of the spin density's size, which is 0.44 μB per atom, changes by −0.02% when squeezed and by +0.02% when stretched, so d ln m/d ln V is 0.01."]}, "run_times": {"this_property": ["r²SCAN+U relaxation in a fixed cell, 9 runs (72 atoms, 60 k-points, spin-polarised): from 87 s (2 steps) to 12 min (5 steps) on 16 vCPUs, summing to 47 min.", "r²SCAN+U single point with band energies, 3 runs (72 atoms, 60 k-points, spin-polarised): from 75 s (bands at 33 k-points) to 2.6 min (bands at 24 k-points) on 16 vCPUs, summing to 5.8 min.", "Together these used 14 vCPU-hours."]}}